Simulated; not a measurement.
{"material": "amorphous Ti₀.₈Ta₀.₂O₂.₁ on Si", "family": "amorphous insulators on silicon, germanium and other cubic channels", "design": {"channel": "Si", "host": "Ti", "guest": "Ta", "share": 0.2, "nitrogen": 0}, "what": "one cell of amorphous Ti₀.₈Ta₀.₂O₂.₁", "formula": "Ta6Ti24O63", "method": "Quenched from the melt with the learned potential PET-MAD, which also gave the vibrations, and relaxed with its cell in r²SCAN (our DFT code). The gap with vibrations is from one snapshot, so its difference from the gap at rest is noisy. A gap is at Γ. It passes over one filled level for every 20 anions, and up to as many empty ones that are spread over fewer than ten atoms. The number of empty levels that are passed over is 1 in r²SCAN, 1 in HSE06, and in dielectric-dependent PBE0 1 at rest and 3 in the snapshot. So those four gaps may not all end on the same level. With 1 empty level passed over in each, and the same filled ones, the gaps would be 3.52, 4.71, 5.31 and 5.04 eV. Our DFT code is version 0.2.0, and VASP is version 6.6.1, in our patched build r10. PET-MAD gives forces in two ways, as the gradient of its energy and by a quicker direct prediction, which needn't agree with it. This cell was quenched with the gradient, and the glasses in the method's own check against measurements with the direct forces. The optical permittivity is from r²SCAN in VASP.", "check_against_measurements": {"summary": "This method failed its check, against internal photoemission from one group on 12 channels and photoemission from seven groups on silicon. Between channels, a change in the insulator's conduction edge over the channel's valence edge was 0.68 eV off (root mean square), where 0.5 was allowed and predicting no change gives 0.70. A change of insulator was 0.69 eV off for electrons, against 0.64, and 0.87 for holes, against 0.92. Without silica, both were about twice as far off as predicting no change. Against internal photoemission, the conduction edges of insulators other than silica lay 0.5 eV too low on silicon, on average, and 0.5 eV too high on germanium. Barriers for holes were 0.7 eV too high on average, and Al₂O₃'s and HfO₂'s on silicon 0.9 to 2.3 eV too high. Nine of the alloy channels weren't compared, SiGe among them. The channel's gap, which the barrier for electrons subtracts, is unchecked, as are the density, the permittivity and the bonds.", "properties": {}}, "caveats": ["By our own rule, a cell is partly crystallised if its cations' strongest Bragg peak is over half a perfect crystal's. Glassy ones have 0.15 to 0.4 of it, and some lie between.", "The hybrid's gaps of these glasses can miss those of real films by about 2 eV either way. Silica's is 9.9 eV against a measured 8.9 (Afanas'ev and Stesmans, 2000)."], "quench_ps": 13.8, "partly_crystallised": false, "density_g_cm3": 3.97, "optical_permittivity_zz": 4.308, "gap_ev": {"r2scan": 3.525, "hse06": 4.713, "dielectric_dependent_pbe0": 5.305, "dielectric_dependent_pbe0_with_vibrations": 5.18}, "cations": {"Ta": {"anions_around": 5.667, "median_bond_angstrom": 1.963}, "Ti": {"anions_around": 5.125, "median_bond_angstrom": 1.889}}, "largest_force_left_ev_angstrom": 0.051, "structure_from_learned_potential": {"lattice_angstrom": [[11.119, 0.0, 0.0], [0.0, 11.119, 0.0], [0.0, 0.0, 11.119]], "sites_fractional": [["O", 0.6542, 0.1017, 0.961], ["O", 0.0123, 0.5064, 0.9994], ["O", 0.3774, 0.9936, 0.7666], ["Ti", 0.4029, 0.838, 0.1053], ["Ti", 0.5938, 0.5526, 0.6025], ["Ti", 0.1345, 0.7986, 0.2568], ["O", 0.295, 0.1531, 0.5937], ["O", 0.6744, 0.857, 0.7935], ["Ti", 0.3937, 0.8184, 0.8244], ["O", 0.8984, 0.2266, 0.2678], ["O", 0.0663, 0.0843, 0.5987], ["Ti", 0.036, 0.314, 0.2988], ["Ti", 0.7406, 0.0033, 0.8626], ["Ti", 0.6264, 0.2237, 0.0717], ["O", 0.2938, 0.474, 0.3459], ["O", 0.9738, 0.243, 0.9782], ["O", 0.2406, 0.7089, 0.3579], ["Ti", 0.6156, 0.807, 0.6374], ["O", 0.5058, 0.5429, 0.4533], ["O", 0.6952, 0.7621, 0.2837], ["Ta", 0.2972, 0.074, 0.9059], ["O", 0.0737, 0.043, 0.122], ["O", 0.627, 0.3515, 0.8434], ["O", 0.3705, 0.1171, 0.2864], ["O", 0.6804, 0.9345, 0.5651], ["O", 0.7256, 0.3529, 0.0837], ["O", 0.3844, 0.2174, 0.8553], ["Ta", 0.5081, 0.1596, 0.3599], ["O", 0.4608, 0.3041, 0.4249], ["O", 0.3149, 0.6134, 0.5742], ["O", 0.8869, 0.9922, 0.9311], ["O", 0.9738, 0.7703, 0.1726], ["O", 0.7354, 0.8055, 0.0155], ["O", 0.0059, 0.469, 0.2512], ["O", 0.8059, 0.9759, 0.2053], ["Ti", 0.3748, 0.4386, 0.479], ["Ti", 0.6643, 0.095, 0.5918], ["Ta", 0.2919, 0.5268, 0.7295], ["O", 0.5472, 0.1866, 0.6694], ["O", 0.1355, 0.0711, 0.8718], ["O", 0.4608, 0.7835, 0.4133], ["Ti", 0.4957, 0.3077, 0.7625], ["O", 0.6302, 0.1598, 0.2303], ["Ti", 0.3243, 0.7591, 0.4905], ["Ti", 0.6916, 0.5105, 0.1234], ["O", 0.1428, 0.5008, 0.7915], ["O", 0.5782, 0.6525, 0.7363], ["O", 0.2559, 0.9087, 0.5347], ["O", 0.4521, 0.8347, 0.646], ["O", 0.1612, 0.2565, 0.2152], ["O", 0.7771, 0.6021, 0.8514], ["Ti", 0.0102, 0.086, 0.9822], ["Ta", 0.0485, 0.3748, 0.892], ["O", 0.8947, 0.0356, 0.424], ["O", 0.4956, 0.0476, 0.4913], ["O", 0.4305, 0.6906, 0.2042], ["O", 0.6542, 0.6906, 0.5189], ["O", 0.8249, 0.6098, 0.1395], ["O", 0.6058, 0.5829, 0.0078], ["O", 0.6126, 0.535, 0.259], ["O", 0.3073, 0.1142, 0.0652], ["Ta", 0.143, 0.2363, 0.5966], ["O", 0.3134, 0.9019, 0.9537], ["O", 0.1412, 0.0752, 0.3606], ["Ti", 0.0498, 0.9937, 0.4587], ["O", 0.157, 0.6492, 0.1616], ["O", 0.2507, 0.8954, 0.1962], ["O", 0.0942, 0.2795, 0.7462], ["O", 0.4668, 0.4396, 0.6505], ["O", 0.4922, 0.7744, 0.9435], ["O", 0.3287, 0.4861, 0.098], ["Ti", 0.2119, 0.0982, 0.2085], ["O", 0.1952, 0.3219, 0.9684], ["Ti", 0.3485, 0.3637, 0.9969], ["O", 0.2548, 0.3925, 0.5987], ["Ti", 0.9944, 0.5839, 0.138], ["O", 0.6929, 0.1633, 0.444], ["O", 0.7616, 0.0901, 0.7267], ["O", 0.8972, 0.3855, 0.8046], ["O", 0.0642, 0.3052, 0.4612], ["Ti", 0.3686, 0.0095, 0.5977], ["Ti", 0.8023, 0.1075, 0.3156], ["Ti", 0.6548, 0.7003, 0.9026], ["Ti", 0.7561, 0.4504, 0.7943], ["O", 0.4827, 0.2898, 0.0682], ["Ta", 0.8047, 0.8128, 0.167], ["O", 0.3839, 0.4463, 0.8542], ["O", 0.3031, 0.6881, 0.7953], ["O", 0.721, 0.4607, 0.6331], ["O", 0.5047, 0.9318, 0.1492], ["Ti", 0.3017, 0.5863, 0.2239], ["O", 0.0525, 0.8429, 0.3913], ["Ti", 0.5699, 0.6734, 0.3479]]}, "structure_after_r2scan": {"lattice_angstrom": [[11.707, 0.112, 0.386], [0.112, 10.611, -0.201], [0.386, -0.201, 10.935]], "sites_fractional": [["O", 0.6533, 0.0819, 0.9714], ["O", 0.0348, 0.4956, 0.0082], ["O", 0.3242, 0.9794, 0.7617], ["Ti", 0.3794, 0.8739, 0.1061], ["Ti", 0.607, 0.5273, 0.6366], ["Ti", 0.1253, 0.8087, 0.2672], ["O", 0.3074, 0.1465, 0.5929], ["O", 0.7074, 0.84, 0.8012], ["Ti", 0.3922, 0.831, 0.8268], ["O", 0.8651, 0.2636, 0.2857], ["O", 0.0906, 0.0892, 0.5485], ["Ti", 0.0173, 0.3178, 0.2989], ["Ti", 0.7531, 0.9959, 0.8654], ["Ti", 0.6216, 0.2324, 0.0532], ["O", 0.3575, 0.5262, 0.3537], ["O", 0.9699, 0.2376, 0.958], ["O", 0.2299, 0.7191, 0.3589], ["Ti", 0.6374, 0.8016, 0.6592], ["O", 0.5606, 0.5037, 0.4729], ["O", 0.7297, 0.7633, 0.3079], ["Ta", 0.2524, 0.0836, 0.9031], ["O", 0.1194, 0.0516, 0.0455], ["O", 0.6164, 0.2991, 0.8573], ["O", 0.3033, 0.1389, 0.3049], ["O", 0.6809, 0.9263, 0.5571], ["O", 0.7294, 0.3631, 0.0356], ["O", 0.3929, 0.1819, 0.86], ["Ta", 0.4669, 0.1265, 0.3084], ["O", 0.4494, 0.29, 0.3929], ["O", 0.3611, 0.6103, 0.585], ["O", 0.8867, 0.971, 0.934], ["O", 0.9749, 0.7858, 0.1777], ["O", 0.7217, 0.818, 0.036], ["O", 0.9872, 0.4855, 0.2684], ["O", 0.806, 0.9946, 0.2253], ["Ti", 0.4132, 0.4333, 0.4755], ["Ti", 0.703, 0.09, 0.5831], ["Ta", 0.3142, 0.5145, 0.7395], ["O", 0.5435, 0.1311, 0.662], ["O", 0.116, 0.0613, 0.8167], ["O", 0.4963, 0.7345, 0.3908], ["Ti", 0.4984, 0.267, 0.7658], ["O", 0.6221, 0.1737, 0.22], ["Ti", 0.3504, 0.7241, 0.4627], ["Ti", 0.7074, 0.5279, 0.1049], ["O", 0.165, 0.4972, 0.7957], ["O", 0.5771, 0.6514, 0.7613], ["O", 0.3239, 0.8784, 0.5307], ["O", 0.4915, 0.8646, 0.6836], ["O", 0.128, 0.2815, 0.1833], ["O", 0.7378, 0.5702, 0.9049], ["Ti", 0.0079, 0.0755, 0.9421], ["Ta", 0.0552, 0.3728, 0.8772], ["O", 0.8468, 0.0742, 0.4653], ["O", 0.4834, 0.0301, 0.4388], ["O", 0.3803, 0.7126, 0.1551], ["O", 0.6831, 0.6673, 0.5474], ["O", 0.8378, 0.622, 0.1211], ["O", 0.5828, 0.6196, 0.0618], ["O", 0.6641, 0.5218, 0.2633], ["O", 0.3044, 0.1529, 0.0668], ["Ta", 0.1686, 0.2464, 0.5697], ["O", 0.3009, 0.9158, 0.9661], ["O", 0.0511, 0.1031, 0.3021], ["Ti", 0.9995, 0.027, 0.4386], ["O", 0.1463, 0.6511, 0.1716], ["O", 0.2285, 0.9192, 0.2019], ["O", 0.0859, 0.2912, 0.7094], ["O", 0.4776, 0.4137, 0.662], ["O", 0.4922, 0.8185, 0.9526], ["O", 0.2956, 0.4543, 0.111], ["Ti", 0.19, 0.1198, 0.1964], ["O", 0.1947, 0.2747, 0.921], ["Ti", 0.3364, 0.3245, 0.008], ["O", 0.2776, 0.3937, 0.5886], ["Ti", 0.9959, 0.5901, 0.1448], ["O", 0.6681, 0.1906, 0.4552], ["O", 0.7733, 0.094, 0.7337], ["O", 0.9066, 0.4063, 0.8176], ["O", 0.0923, 0.322, 0.4415], ["Ti", 0.4006, 0.011, 0.5981], ["Ti", 0.7652, 0.1468, 0.3222], ["Ti", 0.6311, 0.7145, 0.9365], ["Ti", 0.7552, 0.412, 0.8443], ["O", 0.4808, 0.294, 0.0723], ["Ta", 0.8114, 0.8247, 0.1746], ["O", 0.3792, 0.4198, 0.8651], ["O", 0.3241, 0.6824, 0.8119], ["O", 0.7186, 0.4306, 0.6815], ["O", 0.4632, 0.9843, 0.1836], ["Ti", 0.2924, 0.5911, 0.2173], ["O", 0.0356, 0.863, 0.4011], ["Ti", 0.6285, 0.646, 0.3838]]}, "run_times": ["r²SCAN and HSE06 on the channel's crystal in our DFT code (8 atoms): 26 s on 16 vCPUs (Intel Xeon).", "melt and quench of the insulator on the channel with PET-MAD, 10 runs (228 atoms): 620 to 2,081 s each on 16 vCPUs (AMD EPYC, Intel Xeon).", "r²SCAN relaxation of the stack in our DFT code, 10 runs (228 atoms): 152 to 495 s each on 16 vCPUs (AMD EPYC, Intel Xeon).", "melt, quench and vibrations of the glass with PET-MAD, on its energy's gradient, 6 runs (93 atoms): 1,934 to 2,154 s each on 4 vCPUs (Intel Xeon).", "r²SCAN relaxation of the glass in our DFT code, 6 runs (93 atoms): 143 to 444 s each on 16 vCPUs (AMD EPYC, Intel Xeon).", "levels of the glass in our DFT code, once with HSE06 and twice with dielectric-dependent PBE0, 6 runs (93 atoms): 207 to 388 s each on 16 vCPUs (AMD EPYC, Intel Xeon)."]}